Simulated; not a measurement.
{"formula": "Ti3Sn7O20", "space_group": "Cmmm", "property": "vacancy", "of": {"defect": "Ti vacancy", "site": ["Ti", "4l", 0, 0.5, 0.2995], "charge": 0}, "method": {"name": "r²SCAN supercell, relaxed in a fixed cell", "program": "dft", "known_error": "In 25 pure metals the vacancy's energy was 0.3 eV from the measured one on average and up to 1.1 eV off, and five vacancies other than O's in compounds with a gap were 0.2 to 1.1 eV too low; no alloy or metallic compound was checked, and of magnetic compounds only two oxides, whose O vacancies were 0.3 and 0.9 eV too high."}, "notes": ["It is in a supercell of 120 atoms that repeats every 9.4 Å.", "In the compound the chemical potential of Ti is at most its element's, and wherever it is lower, the vacancy costs less by as much.", "Only the neutral defect was calculated, though in a crystal with a gap a charged one may cost less.", "An element's sites are numbered in the order in which the structure lists them.", "The values leave out spin–orbit coupling.", "The remaining notes are on the crystal's structure and ground state.", "The gap in r²SCAN is typically 20 to 30% too narrow, by our tests."], "caution": "Some of these results are doubtful; see the notes after them.", "structure": {"cell": {"a": 6.657, "b": 6.662, "c": 15.678}, "sites": [["Ti", "2a", 0, 0, 0], ["Ti", "4l", 0, 0.5, 0.2995], ["Sn", "2c", 0.5, 0, 0.5], ["Sn", "4k", 0, 0, 0.1993], ["Sn", "4k", 0, 0, 0.3975], ["Sn", "4l", 0, 0.5, 0.0995], ["O", "4h", 0.1942, 0, 0.5], ["O", "4i", 0, 0.2972, 0], ["O", "8n", 0, 0.3088, 0.2032], ["O", "8n", 0, 0.3092, 0.3955], ["O", "8o", 0.1912, 0, 0.0959], ["O", "8o", 0.2029, 0, 0.2987]], "relaxed_in": "r²SCAN", "starting_structure": "a calculated one from the Materials Project"}, "values": {"formation_energy_with_its_atom_put_in_its_element_eV": 16.28, "element_as": "ω-Ti (space group P6/mmm, lower in r²SCAN than its usual form)", "change_of_net_moment_muB": 0.0}, "ground_state": {"method": "r²SCAN", "program": "dft", "energy_above_hull_meV_per_atom": 30, "magnetic_order": "none"}, "notes_on_the_results": {"notes": ["Those differ slightly, which adds to the error of any difference between the runs, and can by itself fail a check.", "Of the sites that DFT relaxed, the cheapest is Ti2. With no atom moved, it would take 18.96 eV in a run without spin, and perhaps far less with spin. In the unrelaxed cell, electrons or holes crowd the bands, for which our own rough estimate has taken 0.19 eV off. Without such corrections, relaxing gains 2.87 eV.", "Relaxing moves the nearest atoms: 6 O by between 1.07 Å inwards and 0.18 Å outwards. That counts only the distance from the site, and the whole move is up to 1.88 Å. The distances that shorten by 0.4 Å or more, to under 3.6 Å, are 1 O–O from 3.01 to 1.41 Å, 1 O–O from 2.79 to 1.48 Å, 1 O–Sn from 3.68 to 3.07 Å, 1 O–Sn from 4.82 to 3.07 Å, 1 O–Sn from 4.69 to 3.22 Å, 1 O–O from 2.80 to 2.37 Å and 3 more, which may include new bonds.", "The crystal's gap in r²SCAN is 2.38 eV, and the vacancy leaves 2.0 electrons in it, about 0.6 eV above the valence band. Further filled levels lie up to about 0.3 eV above the valence band.", "A learned potential (PET-OMat) gave DFT its first guesses. It also pushed the atoms around this vacancy to look for other minima, and the lowest that it reached in that way led DFT to a higher form. 17 further starting structures for DFT had a new bond or two between the vacancy's anions, or one anion moved into the empty site. One of the second kind gave the lowest form. Also relaxed: Ti1 from a starting structure with an anion in the empty site, at the same energy (its largest move is O's 1.88 Å, its shortest new contact is O–O at 1.41 Å and its highest filled level lies about 0.6 eV above the valence band); Ti1 from a pushed guess, 0.31 eV higher (its largest move is O's 1.61 Å, its shortest new contact is O–O at 1.46 Å and its highest filled level lies about 0.5 eV above the valence band); Ti2 from a pushed guess, 0.40 eV higher (its largest move is O's 1.60 Å, its shortest new contact is O–O at 1.45 Å and its highest filled level lies about 0.6 eV above the valence band); Ti2 from a starting structure with an anion in the empty site, 0.52 eV higher; Ti1 from a starting structure with bonded anions, 0.82 eV higher; Ti1 from its first guess, 1.34 eV higher; Ti2 from its first guess, 1.36 eV higher; Ti2 from a starting structure with bonded anions, 1.68 eV higher; Ti2 from a starting structure with bonded anions, 1.78 eV higher; Ti1 from a starting structure with bonded anions, 1.83 eV higher; Ti2 from a starting structure with bonded anions, 2.16 eV higher; Ti1 from a starting structure with bonded anions, 2.17 eV higher; and 2 more."]}, "run_times": {"this_property": ["The learned potential PET-OMat, relaxations of a supercell with a vacancy (119 atoms, 2 defect positions): 73 s on 16 vCPUs (AMD EPYC).", "r²SCAN relaxation in a fixed cell, 30 runs (4 k-points): from 19 s (119 atoms, 9 steps) to 2.1 min (119 atoms, spin-polarised, 11 steps) on 16 vCPUs, summing to 34 min.", "r²SCAN single point, 49 runs (119 atoms): from 11 s (4 k-points) to 2.5 min (4 k-points, spin-polarised) on 16 vCPUs, summing to 39 min.", "r²SCAN single point, 2 runs (30 atoms): 9 s (16 k-points) and 44 s (64 k-points) on 4 vCPUs (Intel Xeon).", "r²SCAN single point, 10 runs (119 atoms, 4 k-points, spin-polarised): 2.5 to 8.2 min each on 16 vCPUs, summing to 46 min.", "Together these used 32 vCPU-hours.", "Its runs, timed or not, include those on the perfect crystal, but not any shared ones behind its element's energy."]}}